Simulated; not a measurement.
{"formula": "HfPd6Cu2", "space_group": "C2/m", "property": "plasma frequency and Fermi velocity", "method": {"name": "r²SCAN", "program": "The DFT code and BoltzTraP2 26.3.1", "known_error": "In our tests on 28 metals, its plasma frequencies missed the measured ones by 13% in the median and were mostly too high, most of all in the magnets Fe and FeSn, at 1.7 and 2.6 times the measured."}, "notes": ["BoltzTraP2 interpolated the bands from 3588 irreducible k-points. The sums over the Fermi surface are at 300 K, without spin–orbit coupling. The plasma frequency is Drude's, unscreened. All electrons are taken to have one mean free path λ, which isn't calculated. Correlations that make electrons heavier are left out."], "values": {"plasma_frequency_eV": 3.92, "rms_fermi_velocity_1e5_m_per_s": 5.15, "resistivity_times_mean_free_path_1e-16_ohm_m2": 17.7, "lowest_plasma_frequency_eV": 3.49, "highest_plasma_frequency_eV": 4.63, "resistivity_times_mean_free_path_along_best_axis_1e-16_ohm_m2": 13.7, "resistivity_times_mean_free_path_along_worst_axis_1e-16_ohm_m2": 21.6}, "structure": {"cell": {"a": 8.572, "b": 3.959, "c": 8.151, "beta": 106.58}, "sites": [["Hf", "2a", 0, 0, 0], ["Pd", "4i", 0.0064, 0, 0.3256], ["Pd", "4i", 0.3353, 0, 0.4464], ["Pd", "4i", 0.3377, 0, 0.1122], ["Cu", "4i", 0.321, 0, 0.7672]], "relaxed_in": "r²SCAN", "starting_structure": "a calculated one from the Alexandria database"}, "ground_state": {"method": "r²SCAN", "program": "dft", "energy_above_hull_meV_per_atom": 75, "magnetic_order": "none"}, "notes_on_the_results": {"notes": ["The plasma frequency is 4.63 eV at 11° from [10−1], 3.51 along b and 3.49 at 8° from [101], with a root mean square of 3.92. On their own k-mesh, these sums have 0.33 states per eV and atom at the Fermi level.", "The resistivity times λ is 13.7 × 10⁻¹⁶ Ω m² at 12° from [10−1], 19.9 along b and 21.6 at 9° from [101], with a harmonic mean of 17.7."]}, "run_times": {"this_property": ["r²SCAN single point with band energies, 11 runs (9 atoms, 320 k-points): from 10 s (bands at 164 k-points) to 35 s (bands at 432 k-points) on 16 vCPUs (AMD EPYC), summing to 3.6 min.", "BoltzTraP2, band interpolation and Boltzmann transport, 3 runs (9 atoms, 5 bands): from 5 s (164 irreducible k-points) to 14 s (1,214 irreducible k-points) on 4 vCPUs (Intel Xeon), summing to 25 s.", "BoltzTraP2, band interpolation and Boltzmann transport (9 atoms, 5 bands, 3,588 irreducible k-points): 36 s on 32 vCPUs (AMD EPYC).", "Together these used 79 vCPU-minutes."]}}